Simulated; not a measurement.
{"formula": "Gd3ONSe2", "space_group": "C2/m", "property": "magnetic ordering temperature, exchange couplings and magnons", "method": {"name": "r²SCAN fit to collinear orders' energies, with a classical Monte Carlo", "program": "The DFT code and UppASD 6.0.2", "known_error": "Our tests had too few crystals with such spins to give its error."}, "notes": ["These values belong to the calculated collinear order, which may well not be the real one, and another order would have others.", "The couplings are from the energies of collinear orders, with the relaxed crystal held. 24 runs were made, in cells of up to 28 atoms. The k-meshes have 18 to 36 points.", "The magnons are from linear spin-wave theory without anisotropy.", "The Curie–Weiss temperature is much rougher than an ordering temperature, and can have the wrong sign where couplings compete.", "A coupling's neighbours are the number of such pairs that an atom of its first site has, on average.", "The model lacks the coupling between spins two steps apart along a row of neighbours that repeats every 3.95 Å. Where other fits of ours had such a coupling, it made 23 of 149 otherwise stable orders unstable, so a spiral isn't ruled out for the crystal.", "With the same couplings, quantum spins S would have mean-field and Curie–Weiss temperatures (S + 1)/S times as large as these classical ones.", "The model leaves out the spins' dipolar energy, which matters where they order at a few kelvin.", "An element's sites are numbered as they come in the structure.", "The remaining notes are on the crystal's structure and ground state.", "The gap in r²SCAN is typically 20 to 30% too narrow, by our tests.", "r²SCAN can choose the wrong magnetic order, or give one to a crystal that really has none."], "caution": "The crystal's structure or ground state is in some doubt; see the notes after the results.", "values": {"neel_temperature_K": 13, "mean_field_temperature_K": 18, "curie_weiss_temperature_K": -28, "model_keeps_the_order": true, "magnon_bandwidth_meV": 1.6, "fastest_magnon_speed_km_per_s": 0.79, "slowest_magnon_speed_km_per_s": 0.41, "mean_spins_with_what_they_induce_μB": {"Gd1": 7.0, "Gd2": 7.0, "Gd3": 7.0}, "chief_couplings": [{"pair": "Gd1–Gd3", "distance_Å": 3.54, "neighbours": 2, "spins": "opposed", "J_meV": -1.42}, {"pair": "Gd1–Gd3", "distance_Å": 3.9, "neighbours": 2, "spins": "opposed", "J_meV": -0.55}, {"pair": "Gd1–Gd3", "distance_Å": 6.02, "neighbours": 1, "spins": "opposed", "J_meV": -0.37}, {"pair": "Gd3–Gd3", "distance_Å": 3.69, "neighbours": 1, "spins": "parallel", "J_meV": -0.87}, {"pair": "Gd3–Gd3", "distance_Å": 3.95, "neighbours": 2, "spins": "parallel", "J_meV": -0.45}, {"pair": "Gd3–Gd3", "distance_Å": 4.82, "neighbours": 2, "spins": "parallel", "J_meV": -0.14}, {"pair": "Gd2–Gd3", "distance_Å": 3.72, "neighbours": 2, "spins": "opposed", "J_meV": -0.44}, {"pair": "Gd2–Gd3", "distance_Å": 4.49, "neighbours": 1, "spins": "opposed", "J_meV": -0.18}, {"pair": "Gd2–Gd3", "distance_Å": 5.98, "neighbours": 2, "spins": "opposed", "J_meV": -0.53}, {"pair": "Gd1–Gd2", "distance_Å": 3.9, "neighbours": 1, "spins": "parallel", "J_meV": -0.07}, {"pair": "Gd1–Gd2", "distance_Å": 4.42, "neighbours": 1, "spins": "opposed", "J_meV": -0.41}, {"pair": "Gd1–Gd2", "distance_Å": 4.47, "neighbours": 2, "spins": "parallel", "J_meV": -0.11}, {"pair": "Gd1–Gd2", "distance_Å": 5.93, "neighbours": 2, "spins": "opposed", "J_meV": -0.82}, {"pair": "Gd1–Gd1", "distance_Å": 3.95, "neighbours": 2, "spins": "parallel", "J_meV": -0.68}, {"pair": "Gd2–Gd2", "distance_Å": 3.95, "neighbours": 2, "spins": "parallel", "J_meV": 0.18}, {"pair": "Gd2–Gd2", "distance_Å": 4.46, "neighbours": 2, "spins": "opposed", "J_meV": -0.4}]}, "structure": {"cell": {"a": 15.625, "b": 3.953, "c": 9.8, "beta": 97.49}, "sites": [["Gd", "4i", 0.0448, 0, 0.2611], ["Gd", "4i", 0.1963, 0, 0.6745], ["Gd", "4i", 0.3912, 0, 0.054], ["O", "4i", 0.4647, 0, 0.8608], ["N", "4i", 0.0972, 0, 0.8115], ["Se", "4i", 0.2124, 0, 0.1504], ["Se", "4i", 0.3714, 0, 0.5267]], "relaxed_in": "r²SCAN", "starting_structure": "a calculated one from the Materials Project"}, "ground_state": {"method": "r²SCAN", "program": "dft", "energy_above_hull_meV_per_atom": 1, "magnetic_order": "antiferromagnetic", "kind_of_order_is_decided_in_this_method": false}, "notes_on_the_results": {"notes": ["They are fitted to E = −Σ J e·e over pairs of unit vectors, so a positive J favours parallel spins. There are 16 couplings, out to 6.0 Å, which take in those of longer bonds. The fit has no separate term for 4 bonds within that reach. The fit misses the energies by 0.02 meV per spin, where those energies span 5.9 meV per spin.", "All of one atom's couplings add up to: Gd1 +4.72, Gd2 +5.05, Gd3 +4.41 meV. In such a sum each counts as positive where it favours this order. In the model, parallel spins lie 5.9 meV per spin above this order, with the structure held.", "In the model this order is stable against every small turn, so no spiral, canting or other order lies lower.", "The remaining notes are on the crystal's structure and ground state.", "The magnetic order is undecided, since the lowest states are too close to rank with confidence."]}, "run_times": {"this_property": ["r²SCAN single point, 16 runs (28 atoms, spin-polarised): from 14 s to 40 s (both of those: 18 k-points) on 16 vCPUs (AMD EPYC), summing to 6.2 min.", "r²SCAN single point, 8 runs (14 atoms, 36 k-points, spin-polarised): 29 to 47 s each on 4 vCPUs (AMD EPYC), summing to 5.1 min.", "UppASD, classical Heisenberg Monte Carlo temperature scan with the model's ground state and spin waves (12 spins and 86 couplings per cell, supercells of some thousands of spins): 18 s on 16 vCPUs (Intel Xeon).", "Together these used 2.1 vCPU-hours."]}}